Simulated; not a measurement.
{"formula": "La2NiIr4Sn3", "space_group": "P-4m2", "property": "Bader charges", "method": {"name": "r²SCAN, with Bader's analysis of the density", "program": "our DFT code", "known_error": "In our tests on over 100 crystals, our DFT code's and VASP's mean charges of an element differed by 0.01 e in the median, and by about 0.3 e at most, in perchlorates, where our DFT code's match a calculation with all the electrons."}, "notes": ["Sites are numbered by element in the order of the structure's list, and are given only where an element's atoms differ by 0.05 e or more.", "A Bader charge is not an oxidation state: in a salt it's usually smaller, and in an alloy it also counts how the atoms share the space.", "Our own script averages the atoms' charges, and gives any maximum of the density on a bond between two like atoms of a non-metal or metalloid to those atoms.", "Electrons between the atoms, as in an electride, count as an atom's unless the density has a maximum there.", "The values leave out spin–orbit coupling.", "The remaining notes are on the crystal's structure and ground state.", "r²SCAN can give a metal moments that are too large, or that the real one lacks, and can choose the wrong order."], "caution": "The crystal's structure or ground state is in some doubt; see the notes after the results.", "structure": {"cell": {"a": 4.355, "c": 10.992}, "sites": [["La", "2g", 0, 0.5, 0.2418], ["Ni", "1a", 0, 0, 0], ["Ir", "1c", 0.5, 0.5, 0.5], ["Ir", "1d", 0, 0, 0.5], ["Ir", "2g", 0, 0.5, 0.8698], ["Sn", "1b", 0.5, 0.5, 0], ["Sn", "2g", 0, 0.5, 0.6321]], "relaxed_in": "r²SCAN", "starting_structure": "a calculated one from the Alexandria database"}, "values": {"mean_charges_e": {"La": 1.65, "Ni": 0.04, "Ir": -1.21, "Sn": 0.5}, "charges_of_unlike_sites_e": {"Ir1": -1.0, "Ir2": -0.99, "Ir3": -1.42, "Sn1": 0.54, "Sn2": 0.48}, "mean_basin_volumes_Å3": {"La": 21.5, "Ni": 14.2, "Ir": 24.1, "Sn": 18.3}}, "ground_state": {"method": "r²SCAN", "program": "our DFT code", "energy_above_hull_meV_per_atom": 88, "magnetic_order": "antiferromagnetic", "kind_of_order_is_decided_in_this_method": false}, "notes_on_the_results": {"notes": ["The remaining notes are on the crystal's structure and ground state.", "The magnetic order is undecided, since the lowest states are too close to rank with confidence."]}, "run_times": {"this_property": ["Our DFT code, r²SCAN single point with Bader charges (20 atoms, 256 k-points, spin-polarised): 88 s on 16 vCPUs (Intel Xeon)."]}}